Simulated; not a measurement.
{"formula": "TiSnO3", "space_group": "P2_1/m", "property": "spin–orbit splittings at the band edges", "method": {"name": "r²SCAN with spin–orbit coupling", "program": "dft", "known_error": "In our tests on 11 semiconductors with no atom heavier than tellurium, r²SCAN's split-off energies were typically 5% under the measured ones (in Carrier and Wei, arXiv:cond-mat/0403409), while its gaps are usually too narrow, and its spin splittings have had only one test against measurement (Sakano et al., arXiv:1205.3005)."}, "notes": ["The bands, and so the gap, were made self-consistent with spin–orbit coupling, with no atom moved.", "The crystal has an inversion, which with time reversal keeps every level twofold, so no band's spins are split.", "Coordinates of k are in the reciprocal axes of the conventional cell.", "The remaining notes are on the crystal's structure and ground state.", "The gap in r²SCAN+rVV10 is typically 20 to 30% too narrow, by our tests."], "values": {"r²SCAN_gap_without_the_coupling_eV": 2.23, "r²SCAN_gap_with_the_coupling_eV": 2.22, "valence_top_at": "zone-boundary point k = (0.5, 0, 0)", "conduction_bottom_at": "zone-boundary point k = (0.5, 0, −0.5)", "valence_spin_splitting_meV": 0, "valence_spin_splitting_coefficient_α_eV_Å": 0, "conduction_spin_splitting_meV": 0, "conduction_spin_splitting_coefficient_α_eV_Å": 0}, "measured": ["Measured on TiSnO3 (R-3): band gap 1.82 eV (powder, diffuse reflectance)."], "structure": {"cell": {"a": 6.151, "b": 3.658, "c": 6.702, "beta": 111.4}, "sites": [["Ti", "2e", 0.0178, 0.25, 0.1936], ["Sn", "2e", 0.4196, 0.25, 0.7225], ["O", "2e", 0.0532, 0.25, 0.902], ["O", "2e", 0.3091, 0.25, 0.3865], ["O", "2e", 0.8059, 0.25, 0.3269]], "relaxed_in": "r²SCAN+rVV10", "starting_structure": "a calculated one from the Alexandria database"}, "ground_state": {"method": "r²SCAN+rVV10", "program": "dft", "energy_above_hull_meV_per_atom": 68, "magnetic_order": "none"}, "notes_on_the_results": {"notes": ["Without the coupling, neither edge is a threefold level that lies clear of the other bands, so no split-off energy is given.", "The remaining notes are on the crystal's structure and ground state.", "Another structure of this formula, one from the Materials Project in space group R-3, lies 41 meV per atom below the crystal."]}, "run_times": {"this_property": ["r²SCAN single point, 2 runs (10 atoms): 5 s (80 k-points) and 7 s (270 k-points) on 4 vCPUs (AMD EPYC).", "r²SCAN single point with band energies, 2 runs (10 atoms, 80 k-points): 5 s (bands at 19 k-points) and 9 s (bands at 138 k-points) on 4 vCPUs (AMD EPYC).", "r²SCAN+SOC single point with band energies (10 atoms, 80 k-points, with a search for the band edges over many further k-points): 7 s on 16 vCPUs (AMD EPYC).", "Together these used 3.6 vCPU-minutes."]}}